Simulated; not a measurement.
{"formula": "C14H8N2S2", "space_group": "P2_1/c", "property": "effective masses", "method": {"name": "r²SCAN+rVV10 without spin–orbit coupling or phonons, as the bare bands' conductivity masses, averaged over each edge's carriers at 300 K", "program": "The DFT code and BoltzTraP2 26.3.1", "known_error": "We have no test on crystals of molecules or on bands as narrow as its electrons', whose masses depend strongly on the functional, and whose real carriers often hop as small polarons."}, "notes": ["A carrier's mass is the harmonic mean over directions.", "The distance to the next band is the least at one k-point, among the states within 0.1 eV of the edge.", "Values are capped at 50 mₑ. A heavier mass is only rough, and the interpolation's noise can make it far too light.", "The remaining notes are on the crystal's structure and ground state.", "In a crystal of molecules, the gap in r²SCAN+rVV10 was typically 35 to 45% narrower than by G₀W₀ in our tests."], "values": {"electron_mass_mₑ": 3.0, "electron_masses_by_direction_mₑ": {"at 14° from the normal to the ab plane": 2.0, "along b": 3.0, "at 14° from a": 5.6}, "electron_density_of_states_mass_mₑ": 3.5, "effective_density_of_conduction_states_at_300_K_per_cm3": 1.7e+20, "conduction_bottom_at": "Γ", "distance_to_the_next_conduction_band_eV": 0.06, "hole_mass_mₑ": 1.2, "hole_masses_by_direction_mₑ": {"along b": 0.74, "at 17° from the normal to the bc plane": 0.9, "at 17° from c": "over 50"}, "hole_density_of_states_mass_mₑ": 2.6, "effective_density_of_valence_states_at_300_K_per_cm3": 1e+20, "valence_top_at": "Γ", "distance_to_the_next_valence_band_eV": 0.08}, "structure": {"cell": {"a": 8.757, "b": 5.952, "c": 11.359, "beta": 110.7}, "sites": [["C", "4e", 0.0506, 0.0952, 0.0274], ["C", "4e", 0.1992, 0.1049, 0.6647], ["C", "4e", 0.2124, 0.1158, 0.544], ["C", "4e", 0.2789, 0.5612, 0.2508], ["C", "4e", 0.3063, 0.5438, 0.0097], ["C", "4e", 0.3717, 0.7172, 0.2148], ["C", "4e", 0.3848, 0.7089, 0.0953], ["H", "4e", 0.2678, 0.5671, 0.3427], ["H", "4e", 0.315, 0.5346, 0.9171], ["H", "4e", 0.4359, 0.6519, 0.7798], ["H", "4e", 0.4588, 0.6664, 0.5707], ["N", "4e", 0.128, 0.212, 0.969], ["S", "4e", 0.0748, 0.1801, 0.1801]], "relaxed_in": "r²SCAN+rVV10", "starting_structure": "a measured one from the Crystallography Open Database"}, "ground_state": {"method": "r²SCAN+rVV10", "program": "dft", "energy_above_hull_meV_per_atom": 213, "magnetic_order": "none"}, "notes_on_the_results": {"notes": ["Holes, whose edge lies at Γ: 0.74 mₑ along b, 0.90 at 17° from the normal to the bc plane and 94 at 17° from c, with a harmonic mean of 1.21. Their density-of-states mass, with all bands and valleys, is 2.59 mₑ. At the edge's own wavevector, the next band lies 0.32 eV lower. Among the states within 0.1 eV of the edge, that vertical distance falls to about 0.08 eV."]}, "run_times": {"this_property": ["r²SCAN+rVV10 single point with band energies, 6 runs (52 atoms, 24 k-points): from 16 s (bands at 33 k-points) to 54 s (bands at 144 k-points) on 16 vCPUs, summing to 2.8 min.", "BoltzTraP2, band interpolation and Boltzmann transport (52 atoms, 6 bands, 596 irreducible k-points): 14 s on 4 vCPUs (AMD EPYC).", "Together these used 45 vCPU-minutes."]}}